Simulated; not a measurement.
{"formula": "C22H28MnN6O10S2", "space_group": "P-1", "property": "magnetic ordering temperature, exchange couplings and magnons", "method": {"name": "r²SCAN+rVV10 fit to collinear orders' energies, with a classical Monte Carlo", "program": "The DFT code and UppASD 6.0.2", "known_error": "On insulators in our tests, it came within a quarter of the measured ordering temperature for 8 of 17, and was mostly too high."}, "notes": ["These values belong to the calculated collinear order, which may well not be the real one, and another order would have others.", "The couplings are from the energies of collinear orders, with the relaxed crystal held. 12 runs were made, in cells of up to 138 atoms. The k-meshes have 12 points.", "The model leaves out anisotropy, which can hold a collinear order against a small gain.", "The Curie–Weiss temperature is much rougher than an ordering temperature, and can have the wrong sign where couplings compete.", "A coupling's neighbours are the number of such pairs that an atom of its first site has, on average.", "With the same couplings, quantum spins S would have mean-field and Curie–Weiss temperatures (S + 1)/S times as large as these classical ones.", "For Cr, Mn, Fe and Ni, r²SCAN's couplings are about 1.2 to 2.2 times too strong (judging by Alaei et al., arXiv:2504.15764). Classical spins order too low, which partly hides that in the temperature.", "The remaining notes are on the crystal's structure and ground state.", "Without a U, the gap in r²SCAN+rVV10 of a compound with moments on an open d shell can be several times too narrow.", "r²SCAN+rVV10 can choose the wrong magnetic order, or give one to a crystal that really has none."], "caution": "Some of these results are doubtful; see the notes after them.", "values": {"curie_temperature_K": null, "mean_field_temperature_K": null, "curie_weiss_temperature_K": -0.38, "model_keeps_the_order": false, "magnon_bandwidth_meV": null, "mean_spins_with_what_they_induce_μB": {"Mn": 5.0}, "chief_couplings": [{"pair": "Mn–Mn", "distance_Å": 8.19, "neighbours": 2, "J_meV": -0.03}, {"pair": "Mn–Mn", "distance_Å": 9.07, "neighbours": 2, "J_meV": -0.02}]}, "structure": {"cell": {"a": 8.19, "b": 9.073, "c": 9.331, "alpha": 87.88, "beta": 77.31, "gamma": 78.54}, "sites": [["N", "2i", 0.0756, 0.7511, 0.0213], ["N", "2i", 0.2786, 0.6381, 0.387], ["N", "2i", 0.5024, 0.5604, 0.7296], ["H", "2i", 0.0107, 0.4646, 0.2522], ["H", "2i", 0.0728, 0.2257, 0.3543], ["H", "2i", 0.1053, 0.2649, 0.7898], ["H", "2i", 0.1128, 0.7165, 0.5439], ["H", "2i", 0.085, 0.908, 0.7085], ["H", "2i", 0.2319, 0.9814, 0.742], ["H", "2i", 0.267, 0.3344, 0.0797], ["H", "2i", 0.2677, 0.7452, 0.836], ["H", "2i", 0.2831, 0.065, 0.1082], ["H", "2i", 0.2712, 0.8485, 0.2937], ["H", "2i", 0.3483, 0.0036, 0.9395], ["H", "2i", 0.3976, 0.1215, 0.5425], ["H", "2i", 0.4732, 0.2327, 0.906], ["H", "2i", 0.4425, 0.7833, 0.5517], ["Mn", "1a", 0, 0, 0], ["C", "2i", 0.0058, 0.6735, 0.1355], ["C", "2i", 0.0714, 0.5239, 0.1592], ["C", "2i", 0.2145, 0.4509, 0.0607], ["C", "2i", 0.2131, 0.6805, 0.9269], ["C", "2i", 0.2881, 0.5303, 0.941], ["C", "2i", 0.3393, 0.7323, 0.2852], ["C", "2i", 0.3624, 0.4947, 0.373], ["C", "2i", 0.4243, 0.126, 0.3082], ["C", "2i", 0.4399, 0.4646, 0.83], ["C", "2i", 0.4287, 0.1989, 0.4521], ["C", "2i", 0.5184, 0.3131, 0.8264], ["O", "2i", 0.0498, 0.7592, 0.6403], ["O", "2i", 0.107, 0.9923, 0.7628], ["O", "2i", 0.2556, 0.0136, 0.0271], ["O", "2i", 0.2908, 0.155, 0.2592], ["O", "2i", 0.4425, 0.966, 0.7496], ["S", "2i", 0.278, 0.3716, 0.5054]], "relaxed_in": "r²SCAN+rVV10", "starting_structure": "a measured one from the Crystallography Open Database"}, "ground_state": {"method": "r²SCAN+rVV10", "program": "dft", "energy_above_hull_meV_per_atom": 178, "magnetic_order": "ferromagnetic", "kind_of_order_is_decided_in_this_method": false}, "notes_on_the_results": {"notes": ["They are fitted to E = −Σ J e·e over pairs of unit vectors, so a positive J favours parallel spins. There are 3 couplings, out to 9.3 Å, which take in those of longer bonds. Of the couplings, 1 is too small to tell from none, and taken as none. The fit misses the energies by 0.00 meV per spin, where those energies span 0.10 meV per spin. One of the orders lies 0.10 meV per spin below the calculated order.", "All of one atom's couplings add up to: Mn −0.10 meV.", "Cooled in UppASD, the model ends in a spiral or canted state, 0.10 meV per spin below this order. In that state the Mn–Mn pairs at 8.19 Å that are parallel in this order have a mean cosine of −1.00, and the Mn–Mn pairs at 9.07 Å that are parallel in this order have a mean cosine of −1.00.", "In a classical Monte Carlo (UppASD) the cooled state orders at 0.16 K, against 0.38 K in mean field. Since that state isn't the collinear order that was calculated, neither of its temperatures is given as a value. In one direction its order has next to no stiffness, since its layers or chains are hardly coupled or since couplings cancel, and a lone layer or chain of such spins never quite orders. So the Monte Carlo's figure is only an estimate: the temperature at which the order spreads across the finite sample that was simulated, or across one of its layers. Whether and where the real crystal orders would depend on its anisotropy and on quantum fluctuations, which are left out.", "The remaining notes are on the crystal's structure and ground state.", "Its volume ends 5% smaller than in the measured structure from which it began. The calculation leaves out thermal and zero-point expansion.", "The magnetic order is undecided, since the lowest states are too close to rank with confidence. The spins lie 8.2 Å or more apart and hardly couple, so they would be paramagnetic at all but the lowest temperatures."]}, "run_times": {"this_property": ["r²SCAN+rVV10 single point, 12 runs (138 atoms, 12 k-points, spin-polarised): 21 to 59 s each on 16 vCPUs, summing to 8.7 min.", "UppASD, classical Heisenberg Monte Carlo temperature scan with the model's ground state (1 spin and 2 couplings per cell, supercells of some thousands of spins): 91 s on 16 vCPUs (AMD EPYC).", "Together these used 2.7 vCPU-hours."]}}